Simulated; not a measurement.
{"formula": "NbO2", "space_group": "I4_1/a", "property": "surface energy and band edges", "of": {"face": "(1 0 1)", "termination": "2 O, with 2 O at 0.12 Å and Nb at 0.56 Å beneath it as cut"}, "method": {"name": "r²SCAN on a slab, with HSE06 for the band edges that are marked so", "program": "dft", "known_error": "In our tests on ten faces, ionisation energies were on average 0.4 eV off in HSE06 and 0.8 in r²SCAN, and up to 1.1 and 1.7 too low (MgO), and seven faces' affinities 0.3 and 0.4 eV off on average, and up to 0.9 and 1.2; the surface energy is untested."}, "notes": ["The band edges given are the crystal's own.", "The surface stress is rough: in our test on one face of a metal, it went from 0.8 to 1.9 N/m with the mesh and the thickness.", "The cut breaks 14.5 Nb–O (2.01 to 2.18 Å) and 5.4 Nb–Nb (2.69 Å) bonds per nm², for the two new faces together.", "The slab is bare and stoichiometric. A learned potential (PET-OMat) chose its cut and starting positions, from which r²SCAN relaxed it, with its middle held. A reconstruction may have been missed.", "The remaining notes are on the crystal's structure and ground state.", "A crystal with this formula and space group has been made, but this one began from another, predicted structure, and needn't have the same arrangement of atoms."], "caution": "Some of these results are doubtful; see the notes after them.", "structure": {"origin_choice": 2, "cell": {"a": 9.688, "c": 5.991}, "sites": [["Nb", "16f", 0.0115, 0.0078, 0.2767], ["O", "16f", 0.1027, 0.4012, 0.0078], ["O", "16f", 0.1094, 0.3851, 0.4868]], "relaxed_in": "r²SCAN", "starting_structure": "a calculated one from the Open Quantum Materials Database", "slab": {"atoms": 96, "thickness_A": 20.4, "surface_cell": {"a": 7.48, "b": 7.48, "gamma": 80.8}}}, "values": {"surface_energy_J_per_m2": 1.43, "ionisation_energy_eV": 4.53, "electron_affinity_eV": 4.03, "ionisation_energy_hse06_eV": 4.97, "electron_affinity_hse06_eV": 3.69, "work_function_eV": 3.9, "gap_at_face_eV": 0.0, "tensile_surface_stress_averaged_over_directions_N_per_m": -0.7, "outer_atoms_move_out_from_slab_middle_A": {"O": {"least": -0.08, "greatest": 0.25}}}, "ground_state": {"method": "r²SCAN", "program": "dft", "energy_above_hull_meV_per_atom": 0, "magnetic_order": "none"}, "notes_on_the_results": {"notes": ["The face has states of its own at the Fermi level. Moments or a larger reconstruction could open a gap and lower the energy.", "In the slab's middle the Fermi level lies 0.1 eV above the crystal's gap. In a thick crystal, charge would pass between the face and the inside and bend the bands, so the ionisation energy and the affinity may be too high by about as much.", "HSE06 was run on a mesh that is coarse for a slab with no gap, so its band edges are less sure.", "Another cut of this face, which the learned potential puts about as low or lower, wasn't calculated to the end or failed a check.", "The remaining notes are on the crystal's structure and ground state.", "At its size, the gap in r²SCAN is typically 20 to 40% too narrow, by our tests, and can be under half the real one."]}, "run_times": {"this_property": ["The learned potential PET-OMat, first guess at the structure, which DFT may not use (24 atoms): 11 s on 4 vCPUs (AMD EPYC).", "The learned potential PET-OMat, screening and relaxations of candidate slabs, 3 runs (at most 128 atoms): from 74 s (1 face) to 10 min (12 faces) on 16 vCPUs (AMD EPYC), summing to 13 min.", "r²SCAN relaxation in a fixed cell, 9 runs (cell with vacuum): from 24 s (48 atoms, 16 k-points, 8 steps) to 3.2 min (72 atoms, 49 k-points, 9 steps) on 16 vCPUs (AMD EPYC), summing to 13 min.", "r²SCAN single point, 13 runs: from 18 s (72 atoms, 6 k-points, cell with vacuum) to 3.6 min (96 atoms, 64 k-points, cell with vacuum) on 16 vCPUs (AMD EPYC), summing to 15 min.", "r²SCAN single point, 2 runs (24 atoms): 28 s (105 k-points) and 33 s (112 k-points) on 4 vCPUs (AMD EPYC).", "HSE06 single point with band energies (24 atoms, 81 k-points, bands at 2 k-points): 45 s on 16 vCPUs (AMD EPYC).", "r²SCAN single point with band energies (24 atoms, 81 k-points, bands at 1 k-point): 14 s on 4 vCPUs (AMD EPYC).", "r²SCAN single point with band energies (120 atoms, 15 k-points, bands at 18 k-points, cell with vacuum): 2.3 min on 16 vCPUs (AMD EPYC).", "HSE06 single point, 3 runs (cell with vacuum): from 2.4 min (48 atoms, 16 k-points) to 3.6 min (72 atoms, 9 k-points) on 16 vCPUs (AMD EPYC), summing to 8.8 min.", "Together these used 14 vCPU-hours.", "These runs were for 4 cuts of its faces together."]}}